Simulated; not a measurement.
{"material": "amorphous Ti₄₅B₃₂Ta₂₃", "nominal_atomic_percent": {"B": 32.0, "Ta": 23.0, "Ti": 45.0}, "how_its_cells_were_made": "The learned potential PET-MAD-S 1.6 cooled 6 melts of about 100 atoms (starting temperature 4100 to 4500 K) at 110 to 120 K/ps, with its pressure corrected to DFT's, to 45% of their starting temperature, and then to 300 K in a few ps. VASP, in r²SCAN at one k-point, without spin, then relaxed each glass's atoms and volume at 0 K. So fast a quench leaves more disorder than a real glass has, and the composition may really crystallise or unmix.", "cell": "Number 2 of 5. One cell's values scatter about the glass's.", "atoms_in_the_cell": {"B": 33, "Ta": 23, "Ti": 46}, "structure": {"method": "A learned potential's quench, relaxed in r²SCAN by VASP.", "cubic_cell_side_angstrom": 11.172, "positions_angstrom": {"B": [[2.27, 3.42, 2.26], [8.72, 8.28, 5.31], [8.49, 0.79, 0.31], [0.87, 8.99, 4.7], [2.98, 11.02, 1.93], [1.3, 6.82, 7.52], [0.61, 6.09, 6.01], [5.98, 3.9, 4.8], [2.65, 2.43, 7.84], [10.81, 9.99, 7.68], [0.67, 8.0, 1.62], [0.83, 7.61, 11.13], [10.61, 2.54, 1.23], [4.15, 1.05, 1.54], [9.72, 9.04, 8.82], [10.6, 10.56, 9.33], [8.19, 5.11, 8.63], [4.03, 6.94, 2.01], [8.71, 1.17, 6.08], [11.13, 5.11, 10.15], [8.05, 1.97, 10.21], [3.07, 1.98, 9.51], [0.33, 10.93, 10.82], [5.76, 6.53, 7.14], [5.86, 10.72, 6.65], [4.76, 1.99, 9.81], [10.14, 1.78, 5.35], [3.1, 9.63, 9.03], [8.46, 7.72, 0.78], [8.6, 4.89, 6.72], [6.0, 3.63, 1.2], [5.87, 9.81, 0.08], [3.1, 6.49, 3.53]], "Ta": [[10.9, 3.85, 5.92], [8.65, 2.82, 7.94], [10.52, 5.51, 7.97], [6.99, 6.27, 5.13], [6.2, 6.44, 9.36], [1.58, 0.33, 9.01], [6.39, 4.32, 7.18], [8.27, 2.62, 1.47], [10.17, 9.09, 0.09], [1.96, 4.47, 4.26], [1.54, 1.61, 5.95], [8.15, 10.25, 6.95], [6.44, 1.54, 5.69], [7.24, 4.8, 2.9], [4.03, 2.97, 5.81], [10.35, 0.23, 1.66], [10.44, 10.71, 5.27], [2.19, 4.75, 7.07], [6.98, 9.58, 4.56], [1.64, 1.36, 0.85], [1.9, 5.97, 9.72], [0.98, 8.57, 9.04], [6.22, 1.08, 0.29]], "Ti": [[3.88, 2.99, 0.51], [10.32, 1.55, 10.34], [8.37, 3.37, 4.91], [5.03, 7.81, 3.85], [0.8, 3.23, 8.94], [9.6, 6.03, 4.97], [2.44, 7.54, 5.55], [5.57, 9.79, 8.87], [7.56, 8.57, 10.1], [3.62, 7.22, 8.08], [4.18, 10.75, 4.93], [6.15, 7.73, 1.34], [2.64, 8.66, 2.91], [5.86, 2.15, 3.05], [9.37, 4.03, 10.49], [0.92, 4.01, 0.59], [3.13, 1.78, 3.44], [8.32, 10.89, 9.66], [4.68, 5.51, 0.25], [6.47, 3.65, 10.06], [4.37, 5.7, 5.54], [4.04, 3.95, 8.85], [10.35, 6.34, 1.11], [0.62, 6.84, 3.7], [1.83, 9.65, 0.53], [5.07, 10.28, 2.19], [1.35, 10.94, 3.51], [10.17, 4.4, 2.68], [4.01, 8.18, 10.78], [8.34, 7.39, 2.98], [7.58, 5.65, 0.45], [7.81, 10.07, 1.5], [1.82, 9.98, 6.56], [3.97, 0.63, 7.64], [0.17, 2.21, 3.39], [5.17, 8.53, 6.41], [10.57, 1.04, 7.58], [10.3, 9.0, 3.16], [6.39, 1.29, 8.4], [10.75, 8.12, 6.44], [4.41, 4.66, 2.93], [8.32, 0.75, 3.75], [9.5, 6.86, 9.82], [2.1, 6.16, 1.46], [8.03, 7.27, 7.43], [3.88, 0.04, 10.64]]}}, "density": {"method": "The volume that VASP's r²SCAN gave after the learned potential's quench.", "known_error": "Against 31 measured amorphous metals it was 3% high on average, and its root-mean-square error in a change was 9%.", "g_per_cm3": 8.0}, "resistivity": {"method": "Calculated by the Kubo–Greenwood formula, in r²SCAN without spin, by our plane-wave PAW DFT code, at 500 eV on a shifted 3×3×3 mesh. The formula's delta function is broadened to a half-width of 0.1 eV at 1/e of its height. The conductivity is averaged over the axes. The structure is VASP's relaxed one, with no thermal motion, so the temperature enters only by the Fermi function. Spin–orbit coupling, localisation beyond the cell, and a real sample's impurities, voids and surfaces are left out.", "known_error": "It narrowly missed our bar on 93 measured amorphous metals with under 40% of Mn, Fe and Co. It was about 10% low on average, and the root-mean-square error of the logarithm was 26% (32% among films), against 53% for one constant. By a split made afterwards, the 71 that are based on transition metals give 21% against 28%, with 83% of clearly different pairs in the right order, where our bar is 85%. All ten that measure over 300 µΩ cm came out at 0.4 to 0.7 of that. Only one of the 93 held nitrogen, and none was a boride or phosphide of an early transition metal.", "at_300_k_microohm_cm": 198.0, "at_other_broadenings_microohm_cm": {"0.05 eV": 198.0, "0.2 eV": 194.0, "0.4 eV": 187.0}, "notes_on_the_results": {"cautions": ["Among the checked alloys that were calculated at 100 to 200 µΩ cm, one constant did as well as this method (22%), so a small difference from another such alloy may not be real."]}}, "density_of_states": {"method": "Our sums over the same levels, in r²SCAN without spin, by our plane-wave PAW DFT code, each broadened by exp(−x²/s²) with s = 0.15 eV, and counting both spins.", "known_error": "It wasn't checked against measurements. A measured Sommerfeld coefficient is larger than the bare one, by the electrons' coupling to vibrations and spins.", "at_the_fermi_level_per_ev_and_atom": 0.72}, "run_times": ["r²SCAN ground state and Kubo–Greenwood sums in our DFT code (102 atoms): 183 s on 16 vCPUs (AMD EPYC)."]}